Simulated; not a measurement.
{"formula": "SrPtF6", "space_group": "P-31c", "property": "spin–orbit splittings at the band edges", "method": {"name": "r²SCAN with spin–orbit coupling", "program": "dft", "known_error": "In our tests on 11 semiconductors with no atom heavier than tellurium, r²SCAN's split-off energies were typically 5% under the measured ones (in Carrier and Wei, arXiv:cond-mat/0403409), while its gaps are usually too narrow, and its spin splittings have had only one test against measurement (Sakano et al., arXiv:1205.3005)."}, "notes": ["The bands, and so the gap, were made self-consistent with spin–orbit coupling, with no atom moved.", "The crystal has an inversion, which with time reversal keeps every level twofold, so no band's spins are split.", "Coordinates of k are in the reciprocal axes of the conventional cell.", "The remaining notes are on the crystal's structure and ground state.", "In our tests on compounds of Rh, Ir, Pd, Pt or Au with oxygen or a halogen, the gap in r²SCAN was typically 30 to 50% narrower than HSE06's, which may itself be too wide.", "With spin–orbit coupling a gap in r²SCAN is usually too narrow, so it needn't be nearer the real one than the gap without."], "caution": "The crystal's structure or ground state is in some doubt; see the notes after the results.", "values": {"r²SCAN_gap_without_the_coupling_eV": 3.2, "r²SCAN_gap_with_the_coupling_eV": 3.01, "valence_top_at": "near k = (0.33, 0.33, 0.33)", "conduction_bottom_at": "M", "valence_spin_splitting_meV": 0, "valence_spin_splitting_coefficient_α_eV_Å": 0, "conduction_spin_splitting_meV": 0, "conduction_spin_splitting_coefficient_α_eV_Å": 0}, "structure": {"cell": {"a": 5.304, "c": 10.292}, "sites": [["Sr", "2c", "1/3", "2/3", 0.25], ["Pt", "2b", 0, 0, 0], ["F", "12i", 0.027, 0.3072, 0.6119]], "relaxed_in": "r²SCAN", "starting_structure": "a calculated one from the Alexandria database"}, "ground_state": {"method": "r²SCAN", "program": "dft", "energy_above_hull_meV_per_atom": 36, "magnetic_order": "none"}, "notes_on_the_results": {"notes": ["Without the coupling, the valence edge at M has three levels within 198 meV. With it, the second pair of levels there lies 26 meV lower than the first, and the third 612 meV lower. The closest fit to one threefold level has a split-off energy of 579 meV. That doesn't count as a value, since without the coupling another level lies only 51 meV beyond them, and may be among those pairs.", "Without the coupling, the conduction edge isn't a threefold level that lies clear of the other bands, so it gets no split-off energy.", "The remaining notes are on the crystal's structure and ground state.", "The crystal lies 36 meV per atom above another structure of this formula, one from our own calculations in space group R-3."]}, "run_times": {"this_property": ["r²SCAN+SOC single point with band energies (16 atoms, 48 k-points, with a search for the band edges): 3.0 min on 16 vCPUs (AMD EPYC)."]}}